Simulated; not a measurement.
{"formula": "In3Zr3TiS8", "space_group": "R-3m", "property": "Bader charges", "method": {"name": "r²SCAN, with Bader's analysis of the density", "program": "our DFT code", "known_error": "In our tests on over 100 crystals, our DFT code's and VASP's mean charges of an element differed by 0.01 e in the median, and by about 0.3 e at most, in perchlorates, where our DFT code's match a calculation with all the electrons."}, "notes": ["A Bader charge is not an oxidation state: in a salt it's usually smaller, and in an alloy it also counts how the atoms share the space.", "Our own script averages the atoms' charges, and gives any maximum of the density on a bond between two like atoms of a non-metal or metalloid to those atoms.", "Electrons between the atoms, as in an electride, count as an atom's unless the density has a maximum there.", "The remaining notes are on the crystal's structure and ground state.", "Without a U, r²SCAN can turn an insulating sulfide or selenide with moments into a metal, as r²SCAN did GaV₄S₈ in our tests, though most such metals had no gap in HSE06 either.", "r²SCAN can give a metal moments that are too large, or that the real one lacks, and can choose the wrong order."], "caution": "The crystal's structure or ground state is in some doubt; see the notes after the results.", "values": {"mean_charges_e": {"In": 0.7, "Zr": 2.03, "Ti": 1.7, "S": -1.24}, "mean_basin_volumes_Å3": {"In": 27.4, "Zr": 12.9, "Ti": 9.8, "S": 26.6}}, "structure": {"cell": {"a": 7.205, "c": 23.299}, "sites": [["In", "9d", 0.5, 0, 0.5], ["Zr", "9e", 0.5, 0, 0], ["Ti", "3a", 0, 0, 0], ["S", "6c", 0, 0, 0.2677], ["S", "18h", 0.162, 0.838, 0.064]], "relaxed_in": "r²SCAN", "starting_structure": "a calculated one from the Alexandria database"}, "ground_state": {"method": "r²SCAN", "program": "our DFT code", "energy_above_hull_meV_per_atom": 64, "magnetic_order": "antiferromagnetic", "kind_of_order_is_decided_in_this_method": false}, "notes_on_the_results": {"notes": ["The remaining notes are on the crystal's structure and ground state.", "The magnetic order is undecided, since the lowest states are too close to rank with confidence."]}, "run_times": {"this_property": ["Our DFT code, r²SCAN single point with Bader charges (30 atoms, 200 k-points, spin-polarised): 33 s on 16 vCPUs (AMD EPYC)."]}}